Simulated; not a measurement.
{"formula": "CaMgSe2", "space_group": "Cmcm", "property": "orbital make-up of the electronic states", "method": {"name": "r²SCAN+rVV10, with Löwdin's projections of the states", "program": "our DFT code", "known_error": "In our tests on 61 crystals, our DFT code and VASP agreed within 0.05 eV on a centre and 1 point on a share nine times in ten, but another choice of orbitals often changes a share by 10 to 60% of itself, and typically moves a centre by 0.1 eV, or by 0.3 for an early metal's d and 0.7 for a metal's p."}, "notes": ["Our DFT code projects the states on free atoms' orbitals, made orthogonal by Löwdin's method, and our own script averages over energy, so counts and shares are approximate.", "A shell's centre is the mean energy of the middle 80% of its filled states, over all its element's atoms, and its marks are the means around their 10% and 90% points. Its count includes its share of the bonds, so a formally empty shell has one too.", "Energies are from the valence-band top, and states are counted down to −17 eV. A shell may have gaps between its marks, so its centre is a mean and needn't be a level. Weight in a distant band can pull a mark far out, and the centre too.", "The shares of the highest filled and the lowest empty state are means over any states that are degenerate with them. Those within 0.3 eV can differ, since a flatter band nearby can outweigh that state.", "The rest of the states lies in shells that aren't named, such as most elements' outer s, or in no orbital, as between the atoms. At the lowest empty state it is so large that the named shells are a poor description. Most metals' empty p shells aren't projected on, so their neighbours' counts and shares take in part of that weight.", "The empty d shell of Ca is projected on for the shares, and not for the counts.", "The d shell of Ca is wide enough to take in part of the neighbours' states, so its weight in the filled states can be too high.", "These states are calculated without spin–orbit coupling, which would split Se 4p.", "The remaining notes are on the crystal's structure and ground state.", "The gap in r²SCAN+rVV10 is typically 20 to 30% too narrow, by our tests."], "values": {"filled_shells": {"Se 4p": {"electrons_per_atom": 5.4, "centre_eV": -1.83, "lower_mark_eV": -3.3, "upper_mark_eV": -0.5}}, "shares_within_0.3_eV_of_the_valence_band_top_percent": {"Se 4p": 93, "Ca 3d": 5, "the rest": 2}, "shares_within_0.3_eV_of_the_conduction_band_bottom_percent": {"Ca 3d": 66, "Se 4p": 4, "the rest": 30}, "shares_of_the_highest_filled_state_percent": {"Se 4p": 98, "Ca 3d": 1, "the rest": 2}, "shares_of_the_lowest_empty_state_percent": {"Ca 3d": 29, "Se 4p": 1, "the rest": 70}}, "structure": {"cell": {"a": 4.222, "b": 16.557, "c": 5.758}, "sites": [["Ca", "4c", 0, 0.1847, 0.25], ["Mg", "4c", 0, 0.4188, 0.25], ["Se", "4c", 0, 0.5717, 0.25], ["Se", "4c", 0, 0.8181, 0.25]], "relaxed_in": "r²SCAN+rVV10", "starting_structure": "a calculated one from the Alexandria database"}, "ground_state": {"method": "r²SCAN+rVV10", "program": "our DFT code", "energy_above_hull_meV_per_atom": 92, "magnetic_order": "none"}, "notes_on_the_results": {"notes": ["The remaining notes are on the crystal's structure and ground state.", "The crystal's relaxation began in space group Pnma with 16 atoms in the primitive cell, and ended within 0.03 Å of the higher symmetry of space group Cmcm."]}, "run_times": {"this_property": ["Our DFT code, r²SCAN+rVV10 single point with density of states, 2 runs (8 atoms, 180 k-points, 1,960-point k-mesh for the density of states): 44 to 58 s each on 16 vCPUs (Intel Xeon).", "Of these, the runs added for the analysis of the shells (methods run: r²SCAN+rVV10) used 12 vCPU-minutes.", "Of these, the runs added for the analysis of the band edges (methods run: r²SCAN+rVV10) used 15 vCPU-minutes.", "A calculation may also rest on runs that weren't added for it."]}}